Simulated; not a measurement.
{"formula": "RbKLiI3", "space_group": "C2/m", "property": "Bader charges", "method": {"name": "r²SCAN+rVV10, with Bader's analysis of the density", "program": "our DFT code", "known_error": "In our tests on over 100 crystals, our DFT code's and VASP's mean charges of an element differed by 0.01 e in the median, and by about 0.3 e at most, in perchlorates, where our DFT code's match a calculation with all the electrons."}, "notes": ["A Bader charge is not an oxidation state: in a salt it's usually smaller, and in an alloy it also counts how the atoms share the space.", "Our own script averages the atoms' charges, and gives any maximum of the density on a bond between two like atoms of a non-metal or metalloid to those atoms.", "The values leave out spin–orbit coupling.", "The remaining notes are on the crystal's structure and ground state.", "The gap of a halide in r²SCAN+rVV10 is typically 25 to 35% too narrow, by our tests.", "With spin–orbit coupling a gap in r²SCAN+rVV10 is usually too narrow, so it needn't be nearer the real one than the gap without."], "structure": {"cell": {"a": 19.243, "b": 5.617, "c": 9.314, "beta": 103.93}, "sites": [["Rb", "4i", 0.1507, 0, 0.0743], ["K", "4i", 0.1514, 0, 0.5745], ["Li", "4i", 0.4976, 0, 0.7401], ["I", "4i", 0.0012, 0, 0.2594], ["I", "4i", 0.3391, 0, 0.6636], ["I", "4i", 0.3438, 0, 0.1806]], "relaxed_in": "r²SCAN+rVV10", "starting_structure": "a calculated one from the Alexandria database"}, "values": {"mean_charges_e": {"Rb": 0.82, "K": 0.84, "Li": 0.91, "I": -0.86}, "mean_basin_volumes_Å3": {"Rb": 29.9, "K": 23.3, "Li": 4.8, "I": 59.4}}, "ground_state": {"method": "r²SCAN+rVV10", "program": "our DFT code", "energy_above_hull_meV_per_atom": 69, "magnetic_order": "none"}, "notes_on_the_results": {"notes": ["The basins leave out 3% of the cell, where the density is under 0.001 electrons per bohr³."]}, "run_times": {"this_property": ["Our DFT code, r²SCAN+rVV10 single point with Bader charges (12 atoms, 80 k-points): 17 s on 16 vCPUs (Intel Xeon)."]}}